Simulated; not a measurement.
{"series": "Interstitial F, in a stack of amorphous HfO₂ and amorphous SiO₂ between TiN(001) electrodes with 1.7 more O per nm², by its depth", "what_changes": "its depth", "about": "These values are gathered from the members' own records, and the series may have further members that aren't given here. A pair of members is compared in the methods that have both. The methods disagree on it if two put it in opposite orders, each by more than any stated margin, and it's otherwise too close to tell if one is within that margin. Signs are counted likewise. A percentage is null where the mean size is within the margin. Agreement between methods doesn't show that they're right.", "quantities": [{"quantity": "the formation energy at the electrode's Fermi level, with atoms from their elements, in eV", "methods_and_checks": ["Plane-wave PAW DFT, with waves that fade out about a cutoff of 510 eV and end at 561, a shifted 2×2×1 k-mesh and 0.2 eV of Gaussian smearing, extrapolated to none. The meta-GGA r²SCAN relaxed all the atoms, and so did the screened hybrid HSE06 for a defect that was put over 3.5 Å into the oxide. The other values, with the meta-GGA LAK's and the GGA PBEsol's, are single points on r²SCAN's structures. Each functional's last run had a search for lower electronic states, and a free spin unless a note says otherwise. A hybrid gives the oxide the widest gap of these, and is the least suited to the metal. Against 10 measured barriers for electrons, in stacks with stoichiometric interfaces, HSE06 was 1.34 eV off on average (42% of their size), mostly too low. That failed our check, as it did no better between like cases than predicting no change. Against 8 measured barriers for electrons, in stacks with oxidised interfaces, HSE06 was 0.80 eV off on average (25% of their size), mostly too low. That failed our check, as it did no better between like cases than predicting no change. A defect's shift of the barrier had the measured sign in 9 of 9 cases in HSE06, as a median over sites, though 7 of those medians were under 0.1 eV. No formation energy or size of a shift was checked. The members also differ in their sites' own bonding. The cell is neutral, so any charge on the defect comes from the electrodes, whose Fermi level sets it. Every value is for this cell's 8.6 × 10¹³ defects per cm², with no correction to a lone defect. Inside the oxide that density favours smaller charges, lowers a positive defect's levels and raises a negative one's. No value has vibrations or temperature. The clean stack has fields of its own, which a charged defect feels: its bands fall towards the boundary between the oxides from both sides, by about 1.2 eV through the SiO₂. "], "members": [{"member": "2.6 Å inside the electrode from interface 1", "note": "The barrier's shift is this form's, and not the defect's in general. In r²SCAN another form is 0.03 eV higher, and at this cell's density shifts it by −0.11 eV instead of +0.00.", "HSE06": 1.97, "LAK": 1.75, "r²SCAN": 1.73, "PBEsol": 1.88}, {"member": "1.8 Å from the electrode's outer plane at interface 1", "note": "In r²SCAN the bonding also changed over 5 Å from the defect (6 bonds), which is particular to this model, and the bands' shifts include that dipole.", "HSE06": -3.24, "LAK": -3.64, "r²SCAN": -3.5, "PBEsol": -3.08}, {"member": "11.1 Å from the electrode's outer plane at interface 1 and 1.1 Å from the boundary between the oxides, in the amorphous HfO₂", "note": "Its charge state is −1 in HSE06, LAK and r²SCAN. In HSE06 and r²SCAN the bonding also changed over 5 Å from the defect (11 bonds), which is particular to this model, and the bands' shifts include that dipole. ", "HSE06": -3.96, "LAK": -4.44, "r²SCAN": -4.25}, {"member": "2.0 Å from the electrode's outer plane at interface 2", "note": "In HSE06 the spins of far atoms differ from the clean stack's, which adds noise to that energy.", "HSE06": -4.05, "LAK": -4.41, "r²SCAN": -4.22, "PBEsol": -3.75}], "agreement": {"margin": 0.05, "all methods": {"on_each_member's_sign": {"agree": 4, "disagree": 0}, "on_each_pair's_order": {"agree": 5, "disagree": 0, "too_close_to_tell": 1}}, "LAK against HSE06": {"on_each_member's_sign": {"agree": 4, "disagree": 0}, "on_each_pair's_order": {"agree": 5, "disagree": 0, "too_close_to_tell": 1}, "mean_difference": -0.365, "mean_absolute_difference_as_percent_of_the_mean_size": 11.0, "mean_absolute_difference_in_changes_between_members_as_percent_of_their_mean_size": 4.4}, "r²SCAN against HSE06": {"on_each_member's_sign": {"agree": 4, "disagree": 0}, "on_each_pair's_order": {"agree": 5, "disagree": 0, "too_close_to_tell": 1}, "mean_difference": -0.24, "mean_absolute_difference_as_percent_of_the_mean_size": 7.3, "mean_absolute_difference_in_changes_between_members_as_percent_of_their_mean_size": 2.0}, "PBEsol against HSE06": {"on_each_member's_sign": {"agree": 3, "disagree": 0}, "on_each_pair's_order": {"agree": 3, "disagree": 0}, "mean_difference": 0.123, "mean_absolute_difference_as_percent_of_the_mean_size": 5.9, "mean_absolute_difference_in_changes_between_members_as_percent_of_their_mean_size": 6.5}}}, {"quantity": "the shift of the electron barrier at the nearer interface, in eV", "methods_and_checks": ["Plane-wave PAW DFT, with waves that fade out about a cutoff of 510 eV and end at 561, a shifted 2×2×1 k-mesh and 0.2 eV of Gaussian smearing, extrapolated to none. The meta-GGA r²SCAN relaxed all the atoms, and so did the screened hybrid HSE06 for a defect that was put over 3.5 Å into the oxide. The other values, with the meta-GGA LAK's and the GGA PBEsol's, are single points on r²SCAN's structures. Each functional's last run had a search for lower electronic states, and a free spin unless a note says otherwise. A hybrid gives the oxide the widest gap of these, and is the least suited to the metal. Against 10 measured barriers for electrons, in stacks with stoichiometric interfaces, HSE06 was 1.34 eV off on average (42% of their size), mostly too low. That failed our check, as it did no better between like cases than predicting no change. Against 8 measured barriers for electrons, in stacks with oxidised interfaces, HSE06 was 0.80 eV off on average (25% of their size), mostly too low. That failed our check, as it did no better between like cases than predicting no change. A defect's shift of the barrier had the measured sign in 9 of 9 cases in HSE06, as a median over sites, though 7 of those medians were under 0.1 eV. No formation energy or size of a shift was checked. The members also differ in their sites' own bonding. The cell is neutral, so any charge on the defect comes from the electrodes, whose Fermi level sets it. Every value is for this cell's 8.6 × 10¹³ defects per cm², with no correction to a lone defect. Inside the oxide that density favours smaller charges, lowers a positive defect's levels and raises a negative one's. No value has vibrations or temperature. The clean stack has fields of its own, which a charged defect feels: its bands fall towards the boundary between the oxides from both sides, by about 1.2 eV through the SiO₂. "], "members": [{"member": "2.6 Å inside the electrode from interface 1", "note": "The barrier's shift is this form's, and not the defect's in general. In r²SCAN another form is 0.03 eV higher, and at this cell's density shifts it by −0.11 eV instead of +0.00.", "HSE06": 0.0, "LAK": 0.01, "r²SCAN": 0.0, "PBEsol": 0.0}, {"member": "1.8 Å from the electrode's outer plane at interface 1", "note": "In r²SCAN the bonding also changed over 5 Å from the defect (6 bonds), which is particular to this model, and the bands' shifts include that dipole.", "HSE06": -0.2, "LAK": -0.17, "r²SCAN": -0.17, "PBEsol": -0.16}, {"member": "2.0 Å from the electrode's outer plane at interface 2", "note": "In HSE06 the spins of far atoms differ from the clean stack's, which adds noise to that energy.", "HSE06": 0.13, "LAK": 0.12, "r²SCAN": 0.11, "PBEsol": 0.09}], "agreement": {"margin": 0.02, "all methods": {"on_each_member's_sign": {"agree": 2, "disagree": 0, "too_close_to_tell": 1}, "on_each_pair's_order": {"agree": 3, "disagree": 0}}, "LAK against HSE06": {"on_each_member's_sign": {"agree": 2, "disagree": 0, "too_close_to_tell": 1}, "on_each_pair's_order": {"agree": 3, "disagree": 0}, "mean_difference": 0.01, "mean_absolute_difference_as_percent_of_the_mean_size": 15.2, "mean_absolute_difference_in_changes_between_members_as_percent_of_their_mean_size": 12.1}, "r²SCAN against HSE06": {"on_each_member's_sign": {"agree": 2, "disagree": 0, "too_close_to_tell": 1}, "on_each_pair's_order": {"agree": 3, "disagree": 0}, "mean_difference": 0.00333, "mean_absolute_difference_as_percent_of_the_mean_size": 15.2, "mean_absolute_difference_in_changes_between_members_as_percent_of_their_mean_size": 15.2}, "PBEsol against HSE06": {"on_each_member's_sign": {"agree": 2, "disagree": 0, "too_close_to_tell": 1}, "on_each_pair's_order": {"agree": 3, "disagree": 0}, "mean_difference": 0.0, "mean_absolute_difference_as_percent_of_the_mean_size": 24.2, "mean_absolute_difference_in_changes_between_members_as_percent_of_their_mean_size": 24.2}}}]}